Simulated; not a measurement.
{"formula": "Fe5Ir", "space_group": "P4/mmm", "property": "phonon-limited electrical resistivity", "method": {"name": "Harmonic phonons and their coupling to each spin's electrons by linear response in PBEsol, without spin–orbit coupling, and then the Boltzmann equation with the spins held in the ground state's order, whose result our own script scales to the converged plasma energies", "program": "dft", "known_error": "It leaves out magnons and disorder of the spins, and in our tests it gave 0.24 to 0.79 times the measured resistivities of seven magnets that are ordered at 300 K, and Fe's current a polarisation of 21%, against 77% measured in a film (arXiv:2412.20531)."}, "notes": ["Its metals are perfectly ordered here, and a real alloy of them may not be. The resistivity is the ordered model's. Scattering by disorder is left out, and can far outweigh the phonons', so the disordered alloy's may be many times higher.", "The mesh of phonons stands for a supercell 11 Å wide.", "Magnons and disorder of the spins are left out. They add to the resistivity and mix the two spins' currents, the more so the nearer the ordering temperature is, which isn't calculated here. Spin–orbit coupling, which mixes the spins, is left out too, and may matter with Ir.", "A magnet's phonons are interpolated plainly, with no correction from the mesh for the Fermi surface, which can put λ a fifth or more off.", "These numbers are for spins that are held in order, which can itself make directions differ. If the real crystal orders only below 300 K, or not at all, then at 300 K its current isn't polarised, and any disordered moments may scatter more than the phonons do.", "It's in PBEsol since we don't run r²SCAN's linear response on magnets.", "The remaining notes are on the crystal's structure and ground state.", "r²SCAN puts the magnetic metals Cr, Fe and Co too low in energy beside many of their compounds, so one that has been made can seem unstable, most of all where that element is among its competing phases.", "The magnetic orders were compared without spin–orbit coupling, which is strong on Ir, and can change which is lowest.", "r²SCAN can give a metal moments that are too large, or that the real one lacks, and can choose the wrong order."], "caution": "Some of these results are doubtful; see the notes after them.", "structure": {"cell": {"a": 2.912, "c": 8.742}, "sites": [["Fe", "1a", 0, 0, 0], ["Fe", "2g", 0, 0, 0.3225], ["Fe", "2h", 0.5, 0.5, 0.1606], ["Ir", "1d", 0.5, 0.5, 0.5]], "relaxed_in": "r²SCAN", "starting_structure": "a calculated one from the Alexandria database"}, "values": {"resistivity_300K_microohm_cm": 20, "current_weighted_mean_free_path_300K_nm": 5.8, "currents_spin_polarisation_towards_the_majority_percent": 64, "largest_size_of_that_polarisation_along_any_direction_percent": 78, "carriers_by_spin": {"majority": {"plasma_energy_eV": 4.0, "states_at_fermi_level_per_eV_per_atom": 0.56, "electron_phonon_coupling_lambda": 0.35, "transport_electron_phonon_coupling": 0.36}, "minority": {"plasma_energy_eV": 2.6, "states_at_fermi_level_per_eV_per_atom": 0.44, "electron_phonon_coupling_lambda": 0.67, "transport_electron_phonon_coupling": 0.67}}}, "ground_state": {"method": "r²SCAN", "program": "dft", "energy_above_hull_meV_per_atom": 22, "magnetic_order": "ferromagnetic"}, "notes_on_the_results": {"notes": ["The values aren't for the structure given, but for the one to which it relaxes again in PBEsol, where its volume is 6.9% smaller and its cell's proportions change by 4%. The moments within its atoms' spheres are 25% below the ground state's, and its net moment is 11.56 μB per formula unit, against the ground state's 14.75.", "The current is shared between the spins by Ziman's formula, as if only phonons scattered, and no collision flipped a spin. Its polarisation is then +64% in the mean over directions, and runs from +57% to +78% with the direction.", "Any mean free path isn't scaled to the converged plasma energies, and its convergence wasn't checked. With an eighth of the points on the mesh for the Fermi surface, the resistivity differs by 3%. For any spin that carries much of the current, the full mesh's density of states is within 3% of the converged one. The phonons' own mesh wasn't refined. At q = (0, 0, 0.5), q = (0.5, 0, 0.5) and q = (0.5, 0.5, 0.5) in the reciprocal axes of the cell that is given, where a distortion would double the primitive cell, the phonons are merely interpolated, so an instability there could be missed.", "The remaining notes are on the crystal's structure and ground state.", "Another structure of this formula, one from Alexandria in space group Cmmm, lies 20 meV per atom below the crystal."]}, "run_times": {"this_property": ["PBEsol single point, 2 runs (6 atoms, spin-polarised): 11 s (128 k-points) and 25 s (1,296 k-points) on 4 vCPUs (Intel Xeon).", "PBEsol relaxation (6 atoms, 486 k-points, spin-polarised, 8 steps): 31 s on 4 vCPUs (Intel Xeon).", "PBEsol DFPT electron–phonon coupling with its ground state and Boltzmann resistivity (6 atoms, 432 k-points, 16-point q-mesh, 8,192-point fine k- and q-mesh, spin-polarised): 14 min on 60 vCPUs (Intel Xeon).", "Together these used 14 vCPU-hours."]}}